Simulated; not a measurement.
{"property": "adsorption energy", "adsorbate": "CF4", "adsorbate_name": "carbon tetrafluoride", "adsorbate_formula": "CF4", "surface": "bare Pt(111)", "series": ["Adsorption of the fluoromethanes on bare Pt(111), changing the number of F", "Adsorption of the fluorocarbons on bare Pt(111), changing the carbon frame", "Adsorption of compounds of C on bare Pt(111), changing the ligands", "Adsorption of CF4 on the close-packed faces of bare metals, changing the metal"], "definition": "The energy of the slab with one adsorbate, less those of the relaxed clean slab and the free adsorbate, so that a negative one means binding. It has no zero-point, thermal or spin–orbit term.", "method": "Plane-wave PAW DFT, with a dipole correction and Gaussian smearing of 0.2 eV, extrapolated to none. r²SCAN+rVV10 relaxed the slabs at a cutoff of 570 eV with a Γ-centred 3×3 mesh. rev-vdW-DF2 and vdW-DF2 each relaxed the lowest structure and its references again, with no search of its own (so a looser form may be lower in it) and with the slab scaled to its own lattice, at 510 eV (570 for vdW-DF2). The free adsorbate is in a box, at Γ with 0.01 eV of smearing. The DFT code's cutoffs are the middle of a smooth edge, and its single points have its search for lower electronic states. The slab's runs have no spin.", "slab": "The slab was cut from the bulk crystal, with 4 atomic layers. The lowest 2 are held at the bulk's places. Its cell has 64 Pt, and one adsorbate on one side, which is 0.94 per nm².", "search": "The learned potential PET-MAD with D3 and another learned potential proposed poses from 208 starts and 48 further moves. DFT took a few steps in 8 trials, and went on to relax 4. The search was for the whole molecule, and didn't look for its reactions, whose products may lie much lower. Starts were put in contact, so a barrier may lie between the gas and a structure here.", "known_errors": "Against 16 measured energies of NH₃ and small organic molecules on Cu, Ag, Au and Pt, r²SCAN+rVV10 failed our check. It missed them by 0.22 eV on average (31% of their mean), always binding too strongly, and changes between like cases by 0.22 eV (42%). The other methods' errors in the energies were 11% in rev-vdW-DF2, 34% in vdW-DF2 and 55% in RPBE (4 cases). None of those adsorbates had F. Against the RPA on its own structures, on Cu, Ru, Mo and TiN, r²SCAN+rVV10 bound molecules more strongly by 0.42 eV on average (44%, in 38 cases), and atoms and radicals by 0.45 eV (12%, in 17). rev-vdW-DF2 did so by 21% and 13%. In 70 random cases, two searches that were at least as thorough as this one differed by over 0.05 eV in five (by up to 1.2 eV, or about 50%), and in a sixth only one of them found a minimum with the molecule whole. So a lower structure is missed in a few per cent or more. In 25 cases, 1.3 to 2 times the area moved the energy by 0.02 eV on average (1%), and 0.19 at most. On ten metallic faces two more held layers moved CO's and O's energies by 0.06 eV on average (2%), and by 0.13 at most.", "notes": ["The energies here count from the unsheared slab, with the crystal's own stacking."], "adsorption_energy_eV": {"r²SCAN+rVV10": -0.27, "rev-vdW-DF2": -0.17, "vdW-DF2": -0.19}, "agreement": "The 3 functionals agree on the sign. They span 0.10 eV, or 37% of r²SCAN+rVV10's value.", "in_r²SCAN+rVV10": {"geometry": {"about": "A bond here is a distance within 0.4 Å of the sum of two covalent radii, or 0.3 Å with H.", "binding": "No atom of it is within bonding distance of the surface, and it has no ordinary hydrogen bond.", "pair_that_comes_nearest_to_a_bond_ang": {"adsorbate F to surface Pt": 3.21}, "height_of_its_lowest_F_over_the_outermost_Pt_ang": 3.19, "its_most_changed_bonds_free_and_adsorbed_ang": {"C–F": [[1.324, 1.326], [1.324, 1.322], [1.324, 1.325], [1.324, 1.325]]}, "largest_move_in_the_slab_but_for_H_ang": {"Pt": 0.01}, "shortest_distance_to_its_periodic_images_ang": 8.94}, "parts_of_the_energy_eV": {"straining_the_slab": 0.0, "straining_the_adsorbate": 0.0, "joining_the_two_in_those_shapes": -0.27}, "rVV10's_term_within_the_whole_eV": -0.2, "bader_charges_e": {"net_on_the_adsorbate's_atoms": -0.03}, "dipole_of_the_free_adsorbate_debye": 0.0, "work_function_clean_and_covered_eV": [5.82, 5.7], "d_band_centre_of_the_clean_site_from_the_fermi_level_eV": {"Pt": -2.36}, "vibrations": {"about": "Harmonic and unscaled. The slab is fixed. Modes against the surface are rough, and those under 100 cm⁻¹ aren't listed.", "free_per_cm": [1242, 1238, 1238, 901, 623, 623, 623, 429, 429], "adsorbed_per_cm": [1242, 1215, 1215, 898, 621, 621, 620, 429, 429], "change_of_zero_point_energy_on_adsorption_eV": 0.01}, "structure": {"about": "In Å, from the slab's nearest atom, with z along the outward normal.", "cell_ang": [[11.102, 0.0, 0.0], [-5.551, 9.615, 0.0], [0.0, 0.0, 24.0]], "adsorbate": ["C 0.00 1.59 3.64", "F 1.06 2.25 3.20", "F -1.10 2.18 3.20", "F 0.04 0.34 3.20", "F 0.00 1.59 4.96"], "nearest_atoms_of_the_slab": ["Pt 0.00 0.00 0.00", "Pt -1.39 2.41 0.00", "Pt 1.39 2.41 0.00", "Pt -2.78 0.00 0.01", "Pt 2.78 0.00 0.01", "Pt 0.00 4.81 0.01", "Pt 1.39 -2.40 0.01", "Pt -4.16 2.41 0.01", "Pt 2.78 4.81 0.01", "Pt -1.39 -2.40 0.01"]}}, "as_the_other_functionals_relaxed_it": {"rev-vdW-DF2": {"lattice_longer_by_percent": 0.7, "distance_from_its_F_to_Pt_ang": 3.44}, "vdW-DF2": {"lattice_longer_by_percent": 4.9, "distance_from_its_F_to_Pt_ang": 3.44}}, "orbital_levels_from_the_vacuum_eV": {"about": "An empty level within 1.2 eV of the vacuum is left out.", "r²SCAN+rVV10": {"free_adsorbate": {"highest_filled": -10.92}}}, "runs_below": "They are those on the slab with its adsorbate, and any that ran out of memory. The references' had like inputs, and are left out with their warnings. The first steps were stopped after six on purpose, which the DFT code can call a failure.", "run_times": ["relaxations with a learned potential, and not DFT (69 atoms): 21 s on one shared H100.", "search for poses with the learned potential PET-MAD-S 1.6.0 and D3 (69 atoms): 1,356 s on 16 vCPUs (AMD EPYC).", "r²SCAN+rVV10 first steps from several poses in the DFT code, 2 runs (69 atoms): 1,698 to 1,899 s each on 8 vCPUs (AMD EPYC).", "r²SCAN+rVV10 relaxation, 3 runs (69 atoms): 203 to 1,604 s each on 8 vCPUs (AMD EPYC, Intel Xeon).", "r²SCAN+rVV10 forces at displaced structures, for vibrations, in the DFT code (69 atoms): 11,242 s on 8 vCPUs (Intel Xeon).", "r²SCAN+rVV10 single point, 3 runs (69 atoms): 306 to 446 s each on 8 vCPUs (AMD EPYC).", "rev-vdW-DF2 relaxation (69 atoms): 274 s on 8 vCPUs (AMD EPYC).", "rev-vdW-DF2 single point (69 atoms): 120 s on 8 vCPUs (AMD EPYC).", "vdW-DF2 relaxation (69 atoms): 301 s on 8 vCPUs (AMD EPYC).", "vdW-DF2 single point (69 atoms): 129 s on 8 vCPUs (AMD EPYC)."]}